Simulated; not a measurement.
{"formula": "VSe2", "space_group": "P-3m1", "property": "the elastic constants, and the bulk, shear and Young's moduli", "method": {"name": "small strains, starting from the crystal as relaxed in vdW-DF2", "program": "VASP 6.6.1", "run_in": "vdW-DF2", "as_run": ["VASP strained the relaxed crystal, in vdW-DF2."], "by_quantity": ["bulk modulus: vdW-DF2, Hill's mean"], "in_general": "The cell is strained slightly along each independent direction, its atoms are relaxed, and the elastic constants are read from the stresses, in the ground state's own method and magnetic order. The moduli are Hill's means for a dense polycrystal at 0 K. They say how a perfect crystal gives at first, and nothing of when it yields or breaks. Our DFT code, VASP or ABINIT gives the forces and stresses, and our own scripts fit the constants to them. Outside our DFT code they also relax the atoms, and they correct VASP's stress for its cutoff.", "caveats": ["The ground state's runs didn't search the filling of the open d or f shell, so a state of lower energy, perhaps with a gap, may have been missed."]}, "notes": ["VASP strained the relaxed crystal, in vdW-DF2."], "caution": "Some of these results are doubtful; see the notes after them.", "values": {"bulk_modulus_in_GPa": 31, "shear_modulus_in_GPa": 14, "Young's_modulus_in_GPa": 37}, "structure": {"cell": {"a": 3.562, "c": 6.39}, "sites": [["V", "1a", 0, 0, 0], ["Se", "2d", "1/3", "2/3", 0.2424]], "relaxed_in": "vdW-DF2", "starting_structure": "a calculated one from the Materials Project"}, "notes_on_the_results": {"notes": ["Elastic constants in GPa (atoms relaxed under strains of about 2%, x along a and y in the plane of a and b): C₁₁ = 83.5, C₁₂ = 37.1, C₁₃ = 13.2, C₃₃ = 31.4, C₄₄ = 7.5, C₁₄ = −2.0.", "A polycrystal, by Hill's mean: bulk modulus 31.3 GPa, shear modulus 14.2 GPa, Young's modulus 37.0 GPa, Poisson's ratio 0.30. The crystal is so anisotropic that the mean is only a rough guide, since Reuss's and Voigt's bounds put the bulk modulus between 26.3 and 36.2 GPa and the shear modulus between 11.8 and 16.6 GPa."]}, "run_times": {"this_calculation": ["The learned potential PET-OMat, finite-difference Hessian to precondition DFT's relaxation, 5 runs (3 atoms): 8 to 9 s each on 4 vCPUs (Intel Xeon), summing to 43 s.", "VASP, vdW-DF2 relaxation in a fixed cell for the elastic constants, 5 runs (3 atoms, 5,292 k-points, spin-polarised): from 6.0 min (2 steps) to 40 min (3 steps) on 16 vCPUs, summing to 2.1 h.", "Together these used 33 vCPU-hours."]}}